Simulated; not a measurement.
{"formula": "SiC", "space_group": "P6_3mc", "property": "a dopant's or impurity's charge states, levels and formation energy", "of": {"defect": "Au on Si's site", "site": ["Si", "2b", "1/3", "2/3", 0.2501]}, "series": ["Guests on Si's site in SiC (P6_3mc)", "Au on Si's site in different crystals"], "results": {"r²SCAN": {"method": {"name": "r²SCAN supercell at one k-point, searched from several starting structures in PBEsol, corrected for its size, and set against HSE06's band edges, with the energies of the states that are stable or nearly so from a larger supercell of 184 atoms", "program": "VASP 6.6.1 for the supercells and the alignment of the band edges, and our DFT code for the host's permittivities, gap in HSE06 and competing phases, with our own scripts for the search, the relaxations and the size correction", "known_error": "As it's run here, against 33 measured levels of 4d and 5d metals on a site (21 in Si or Ge), this method was 0.18 eV off on average, or 14% of the gap (35% at worst), and mostly too high, where guessing mid-gap is 26% off. Any that it didn't find in the gap (5) count as at its edge. That passed our mark. The tests of the method as it's run here weren't blind: the calculation, and our rules for which values count, were refined after results on those cases had been seen, though nothing was fitted to them. Formation energies were checked only for 8 interstitial 3d metals in Si, and were 0.43 eV (16%) from measured ones on average, and mostly too low.", "formation_energies": "They are VASP's, all raised by 0.01 eV, which is our DFT code's difference from it on single points at a charge of 0, each with its own elements. That is because VASP's PAW files here are lighter."}, "values": {"host_band_gap_in_HSE06_eV": 3.14, "stable_charges": [2, 1, 0, -1, -2, -3], "transition_levels": [{"charges": "+2/+1", "above_valence_band_eV": 0.32, "below_conduction_band_eV": 2.82}, {"charges": "+1/0", "above_valence_band_eV": 0.76, "below_conduction_band_eV": 2.38}, {"charges": "0/-1", "above_valence_band_eV": 1.75, "below_conduction_band_eV": 1.39}, {"charges": "-1/-2", "above_valence_band_eV": 2.35, "below_conduction_band_eV": 0.79}, {"charges": "-2/-3", "above_valence_band_eV": 2.81, "below_conduction_band_eV": 0.32}], "formation_energy_with_fermi_level_at_valence_band_top_eV": {"+2": 4.89, "+1": 5.2, "0": 5.96, "-1": 7.71, "-2": 10.06, "-3": 12.87}, "formation_energy_with_fermi_level_in_mid_gap_eV": 5.96, "growth_for_these_energies": {"favours_the_defect": "most", "chemical_potentials_from_elements_at_0_K_eV": {"Au": 0.0, "Si": -0.59}, "in_equilibrium_with": ["elemental Au", "elemental C"]}, "unpaired_electrons": {"+2": 1, "+1": 2, "0": 3, "-1": 2, "-2": 1, "-3": 0}, "capture_of_a_carrier": {"charge_before": -1, "captures": "hole", "zero_phonon_line_eV": 1.75, "relaxation_energy_eV": 0.23, "mean_phonon_energy_meV": 82, "huang_rhys_factor": 2.8, "classical_barrier_to_nonradiative_capture_eV": 2.54, "emission_peak_if_radiative_eV": 1.52, "emission_width_at_300_K_eV": 0.34}}, "bader_charges": {"method": "Bader's partition of r²SCAN's density in our DFT code, on VASP's structures and spins, in units of e. They are usually much smaller than formal charges.", "by_the_cell's_charge": {"+2": {"guest": 0.38, "atom_that_it_replaces": 2.88, "nearest_neighbours": [{"element": "C", "count": 4, "mean_charge": -2.12, "in_the_perfect_crystal": -2.89}]}, "+1": {"guest": 0.32, "atom_that_it_replaces": 2.88, "nearest_neighbours": [{"element": "C", "count": 4, "mean_charge": -2.21, "in_the_perfect_crystal": -2.89}]}, "0": {"guest": 0.25, "atom_that_it_replaces": 2.88, "nearest_neighbours": [{"element": "C", "count": 4, "mean_charge": -2.32, "in_the_perfect_crystal": -2.89}]}, "−1": {"guest": 0.18, "atom_that_it_replaces": 2.88, "nearest_neighbours": [{"element": "C", "count": 4, "mean_charge": -2.44, "in_the_perfect_crystal": -2.89}]}, "−2": {"guest": 0.08, "atom_that_it_replaces": 2.88, "nearest_neighbours": [{"element": "C", "count": 4, "mean_charge": -2.55, "in_the_perfect_crystal": -2.89}]}, "−3": {"guest": -0.04, "atom_that_it_replaces": 2.88, "nearest_neighbours": [{"element": "C", "count": 4, "mean_charge": -2.66, "in_the_perfect_crystal": -2.89}]}}}, "second_code": {"method": "Our DFT code repeated the stable states in r²SCAN as single points on VASP's structures and spins, with its own PAW files and its own energies of the elements. It then searched each for a lower electronic state, with the spin free and the atoms held. The structures, the band edges, any change in a larger supercell and any hydrogen-like estimate are taken from the first calculation, so those aren't checked.", "levels_above_valence_band": {"(+2/+1)": {"VASP_eV": 0.32, "dft_eV": 0.32, "difference_as_percent_of_the_gap": 0.3}, "(+1/0)": {"VASP_eV": 0.76, "dft_eV": 0.76, "difference_as_percent_of_the_gap": 0.2}, "(0/−1)": {"VASP_eV": 1.75, "dft_eV": 1.74, "difference_as_percent_of_the_gap": -0.3}, "(−1/−2)": {"VASP_eV": 2.35, "dft_eV": 2.34, "difference_as_percent_of_the_gap": -0.4}, "(−2/−3)": {"VASP_eV": 2.81, "dft_eV": 2.79, "difference_as_percent_of_the_gap": -0.6}}, "formation_energy_from_the_elements_in_mid_gap": {"VASP_eV": 6.53, "dft_eV": 6.55, "difference_as_percent": 0.2}, "search_by_charge": {"+2": "It found no state more than 0.05 eV lower.", "+1": "It found no state more than 0.05 eV lower.", "0": "It found no state more than 0.05 eV lower.", "−1": "It found no state more than 0.05 eV lower.", "−2": "It found no state more than 0.05 eV lower.", "−3": "It found no state more than 0.05 eV lower."}}, "g0w0": {"method": "Our DFT code ran G₀W₀ from r²SCAN, without spin–orbit coupling, on the host's own cell, with a k-mesh of 6×6×2, and on the defect's closed shells, with the supercell's 96 sites and one k-point. A closed shell's quasiparticle gives the level with the atoms held, and our own code corrects that for the cell's size, taking its charge as a point. VASP's energy of the relaxation that follows is added where an electron leaves, and subtracted where one arrives. A level that takes several electrons at once is the mean of its steps. These levels weren't converged in the cell's size or checked against measurements, and a d or f level can depend strongly on the functional from which G₀W₀ starts.", "host's_gap_eV": 3.47, "levels": {"(−2/−3)": {"r²SCAN's_level_as_percent_of_HSE06's_gap": 90, "G₀W₀'s_level_above_its_valence_band_eV": 2.82, "as_percent_of_its_gap": 81, "steps": [{"from_charge": -3, "to_charge": -2, "G₀W₀'s_level_with_the_atoms_held_eV": 2.68, "r²SCAN's_relaxation_energy_eV": 0.25, "change_in_a_larger_supercell_eV": -0.11}]}}}}, "HSE06": {"method": {"name": "HSE06 supercell at one k-point, with the atoms relaxed from where r²SCAN left them after a search in PBEsol, and from its own state with a further hole, and corrected for its size, with r²SCAN's changes of energy in a larger supercell of 184 atoms", "program": "Our DFT code, after the semilocal runs in VASP 6.6.1, with our own scripts for the search, the relaxations and the size correction", "known_error": "As it's run here, against 33 measured levels of 4d and 5d metals on a site (21 in Si or Ge), this method was 0.12 eV off on average, or 10% of the gap (32% at worst), and mostly too high, where guessing mid-gap is 26% off. Any that it didn't find in the gap (6) count as at its edge. That passed our mark. The tests of the method as it's run here weren't blind: the calculation, and our rules for which values count, were refined after results on those cases had been seen, though nothing was fitted to them."}, "values": {"host_band_gap_eV": 3.14, "stable_charges": [2, 1, 0, -1, -2, -3], "transition_levels": [{"charges": "+2/+1", "above_valence_band_eV": 0.03, "below_conduction_band_eV": 3.1}, {"charges": "+1/0", "above_valence_band_eV": 0.5, "below_conduction_band_eV": 2.64}, {"charges": "0/-1", "above_valence_band_eV": 1.53, "below_conduction_band_eV": 1.61}, {"charges": "-1/-2", "above_valence_band_eV": 2.17, "below_conduction_band_eV": 0.97}, {"charges": "-2/-3", "above_valence_band_eV": 2.62, "below_conduction_band_eV": 0.52}], "capture_of_a_carrier": {"charge_before": 0, "captures": "electron", "zero_phonon_line_eV": 1.61, "relaxation_energy_eV": 0.23, "mean_phonon_energy_meV": 85, "huang_rhys_factor": 2.7, "classical_barrier_to_nonradiative_capture_eV": 2.11, "emission_peak_if_radiative_eV": 1.38, "emission_width_at_300_K_eV": 0.34}}}, "DD-RSH-CAM": {"method": {"name": "DD-RSH-CAM supercell at one k-point, with the atoms relaxed from where r²SCAN left them after a search in PBEsol, and from its own state with a further hole, and corrected for its size, with r²SCAN's changes of energy in a larger supercell of 184 atoms", "program": "Our DFT code, after the semilocal runs in VASP 6.6.1, with our own scripts for the search, the relaxations and the size correction", "known_error": "As it's run here, against 31 measured levels of 4d and 5d metals on a site (21 in Si or Ge), this method was 0.17 eV off on average, or 13% of the gap (32% at worst), and mostly too high, where guessing mid-gap is 25% off. Any that it didn't find in the gap (6) count as at its edge. That passed our mark. It gave no value for 2 more. The tests of the method as it's run here weren't blind: the calculation, and our rules for which values count, were refined after results on those cases had been seen, though nothing was fitted to them."}, "values": {"host_band_gap_eV": 3.34, "stable_charges": [2, 1, 0, -1, -2, -3], "transition_levels": [{"charges": "+2/+1", "above_valence_band_eV": 0.18, "below_conduction_band_eV": 3.15}, {"charges": "+1/0", "above_valence_band_eV": 0.64, "below_conduction_band_eV": 2.7}, {"charges": "0/-1", "above_valence_band_eV": 1.71, "below_conduction_band_eV": 1.63}, {"charges": "-1/-2", "above_valence_band_eV": 2.34, "below_conduction_band_eV": 1.0}, {"charges": "-2/-3", "above_valence_band_eV": 2.77, "below_conduction_band_eV": 0.57}], "capture_of_a_carrier": {"charge_before": -1, "captures": "hole", "zero_phonon_line_eV": 1.71, "relaxation_energy_eV": 0.25, "mean_phonon_energy_meV": 85, "huang_rhys_factor": 3.0, "classical_barrier_to_nonradiative_capture_eV": 2.11, "emission_peak_if_radiative_eV": 1.46, "emission_width_at_300_K_eV": 0.36}}}}, "agreement": "The functionals r²SCAN, HSE06 and DD-RSH-CAM agree that this defect can turn positive (a donor level) or negative (an acceptor level), and that it is stable at a charge of +2, +1, 0, −1, −2 and −3. A level counts here however deep it is, and needn't dope the crystal. Of the levels that can be compared, (+2/+1) differs most: r²SCAN, HSE06 and DD-RSH-CAM put it 10%, 1% and 5% of the way up their gaps, and differ by 9% of the gap. These results aren't independent: the hybrids start from r²SCAN's structures and spins, from each other's, or from their own with a further hole, and try no other charge, and r²SCAN takes HSE06's band edges.", "formation_energy_from_the_elements_in_mid_gap": {"about": "The guest comes from its element at 0 K, and any atom that it replaces returns to its own, so no compound limits their chemical potentials. The Fermi level is in the middle of HSE06's gap, and each method has its own lowest charge there. The elements have r²SCAN's structures and magnetic orders in each method, but for weak moments and moves worth under 0.05 eV, and any change that r²SCAN found in a larger supercell is added in each, unless the notes on HSE06 say otherwise. Unless it's noted otherwise, the r²SCAN and rev-vdW-DF2 values are VASP's, shifted by our DFT code's difference from it on single points in r²SCAN. The HSE06 value comes from the same code and supercells as its levels, with no dispersion forces. The rev-vdW-DF2 value comes from single points in VASP on r²SCAN's structures and spins, at each charge within 0.5 eV of the lowest in r²SCAN. HSE06's and rev-vdW-DF2's formation energies haven't been checked against measurements. The charge in mid-gap is 0 in r²SCAN, −1 in HSE06, 0 in rev-vdW-DF2.", "r²SCAN": {"program": "VASP, shifted towards our DFT code", "charge": 0, "energy_eV": 6.55}, "HSE06": {"program": "our DFT code", "charge": -1, "energy_eV": 6.83, "by_charge_with_fermi_level_at_valence_band_top_eV": {"+2": 6.34, "+1": 6.37, "0": 6.87, "−1": 8.4, "−2": 10.57, "−3": 13.19}}, "rev-vdW-DF2": {"program": "VASP, shifted towards our DFT code", "charge": 0, "energy_eV": 6.45}, "agreement": {"on_the_sign": "they agree", "spread_eV": 0.38, "spread_as_percent_of_the_mean_size": 6}}, "explaining_quantities": {"about": "These are for the first supercell, and the charges that came out stable, except those whose energy is only an estimate. Each functional relaxes from the last one's structure, and stops once it's predicted to gain under 8 meV more (16 in r²SCAN, after its first step), so distances may be a few hundredths of an Å off its own minimum, or still the last one's. One k-point can split bonds that should be equal, by as much as 6% for a soft centre in a narrow gap, and so a splitting of that size doesn't show a real distortion. A guest's move off its site may be false too. Orbitals are Kohn–Sham ones at the supercell's one k-point, which misses the band edges, and count from that functional's own valence-band top with no correction for the cell's charge, so they aren't transition levels. The nearest atoms needn't all be bonded.", "host_band_edges_on_r²SCAN's_structure_with_the_mean_potentials_aligned": {"r²SCAN": {"valence_band_top_eV": 0.0, "conduction_band_bottom_eV": 2.61}, "HSE06": {"valence_band_top_eV": -0.48, "conduction_band_bottom_eV": 2.66}}, "host_static_permittivity_in_r²SCAN_principal_values": [9.8, 9.8, 10.4], "r²SCAN": {"moments_and_shares": "within VASP's atomic spheres", "nearest_atoms_of_the_replaced_atom_Å": {"C": [1.89, 1.89, 1.89, 1.89]}, "by_charge": {"+2": {"nearest_atoms_Å": {"C": [2.09, 2.1, 2.1, 2.11]}, "guest_off_its_site_Å": 0.02, "largest_move_of_a_host_atom_Å": 0.23, "the_cell's_moment_μB": 1, "moment_on_the_guest_μB": 0.18, "highest_filled_orbital": {"eV": -0.04, "percent_on_the_guest": 31}, "lowest_empty_orbital": {"eV": 0.31, "percent_on_the_guest": 31}}, "+1": {"nearest_atoms_Å": {"C": [2.1, 2.1, 2.12, 2.14]}, "guest_off_its_site_Å": 0.02, "largest_move_of_a_host_atom_Å": 0.23, "the_cell's_moment_μB": 2, "moment_on_the_guest_μB": 0.36, "highest_filled_orbital": {"eV": 0.2, "percent_on_the_guest": 30}, "lowest_empty_orbital": {"eV": 0.49, "percent_on_the_guest": 31}}, "0": {"nearest_atoms_Å": {"C": [2.13, 2.13, 2.13, 2.14]}, "guest_off_its_site_Å": 0.01, "largest_move_of_a_host_atom_Å": 0.25, "the_cell's_moment_μB": 3, "moment_on_the_guest_μB": 0.56, "highest_filled_orbital": {"eV": 0.45, "percent_on_the_guest": 31}, "lowest_empty_orbital": {"eV": 1.19, "percent_on_the_guest": 37}}, "-1": {"nearest_atoms_Å": {"C": [2.13, 2.13, 2.14, 2.14]}, "guest_off_its_site_Å": 0.02, "largest_move_of_a_host_atom_Å": 0.26, "the_cell's_moment_μB": 2, "moment_on_the_guest_μB": 0.41, "highest_filled_orbital": {"eV": 1.09, "percent_on_the_guest": 37}, "lowest_empty_orbital": {"eV": 1.37, "percent_on_the_guest": 40}}, "-2": {"nearest_atoms_Å": {"C": [2.14, 2.14, 2.15, 2.17]}, "guest_off_its_site_Å": 0.02, "largest_move_of_a_host_atom_Å": 0.28, "the_cell's_moment_μB": 1, "moment_on_the_guest_μB": 0.22, "highest_filled_orbital": {"eV": 1.3, "percent_on_the_guest": 40}, "lowest_empty_orbital": {"eV": 1.64, "percent_on_the_guest": 40}}, "-3": {"nearest_atoms_Å": {"C": [2.16, 2.16, 2.17, 2.18]}, "guest_off_its_site_Å": 0.02, "largest_move_of_a_host_atom_Å": 0.29, "the_cell's_moment_μB": 0, "highest_filled_orbital": {"eV": 1.59, "percent_on_the_guest": 41}, "lowest_empty_orbital": {"eV": 3.05, "percent_on_the_guest": 1}}}}, "HSE06": {"moments_and_shares": "Hirshfeld's and Voronoi's, in our DFT code", "nearest_atoms_of_the_replaced_atom_Å": {"C": [1.89, 1.89, 1.89, 1.89]}, "by_charge": {"+2": {"nearest_atoms_Å": {"C": [2.08, 2.09, 2.09, 2.09]}, "guest_off_its_site_Å": 0.03, "largest_move_of_a_host_atom_Å": 0.23, "the_cell's_moment_μB": 1, "moment_on_the_guest_μB": 0.22, "highest_filled_orbital": {"eV": -0.11, "percent_on_the_guest": 16}, "lowest_empty_orbital": {"eV": 0.76, "percent_on_the_guest": 19}}, "+1": {"nearest_atoms_Å": {"C": [2.09, 2.09, 2.11, 2.13]}, "guest_off_its_site_Å": 0.01, "largest_move_of_a_host_atom_Å": 0.22, "the_cell's_moment_μB": 2, "moment_on_the_guest_μB": 0.45, "highest_filled_orbital": {"eV": 0.15, "percent_on_the_guest": 16}, "lowest_empty_orbital": {"eV": 0.98, "percent_on_the_guest": 20}}, "0": {"nearest_atoms_Å": {"C": [2.12, 2.12, 2.12, 2.13]}, "guest_off_its_site_Å": 0.01, "largest_move_of_a_host_atom_Å": 0.24, "the_cell's_moment_μB": 3, "moment_on_the_guest_μB": 0.7, "highest_filled_orbital": {"eV": 0.4, "percent_on_the_guest": 17}, "lowest_empty_orbital": {"eV": 1.71, "percent_on_the_guest": 21}}, "-1": {"nearest_atoms_Å": {"C": [2.11, 2.12, 2.12, 2.14]}, "guest_off_its_site_Å": 0.06, "largest_move_of_a_host_atom_Å": 0.26, "the_cell's_moment_μB": 2, "moment_on_the_guest_μB": 0.51, "highest_filled_orbital": {"eV": 1.06, "percent_on_the_guest": 20}, "lowest_empty_orbital": {"eV": 1.98, "percent_on_the_guest": 22}}, "-2": {"nearest_atoms_Å": {"C": [2.13, 2.13, 2.14, 2.16]}, "guest_off_its_site_Å": 0.02, "largest_move_of_a_host_atom_Å": 0.27, "the_cell's_moment_μB": 1, "moment_on_the_guest_μB": 0.27, "highest_filled_orbital": {"eV": 1.3, "percent_on_the_guest": 22}, "lowest_empty_orbital": {"eV": 2.21, "percent_on_the_guest": 24}}, "-3": {"nearest_atoms_Å": {"C": [2.15, 2.15, 2.16, 2.17]}, "guest_off_its_site_Å": 0.02, "largest_move_of_a_host_atom_Å": 0.28, "the_cell's_moment_μB": 0, "highest_filled_orbital": {"eV": 1.58, "percent_on_the_guest": 24}, "lowest_empty_orbital": {"eV": 3.58, "percent_on_the_guest": 0}}}}, "DD-RSH-CAM": {"moments_and_shares": "Hirshfeld's and Voronoi's, in our DFT code", "nearest_atoms_of_the_replaced_atom_Å": {"C": [1.89, 1.89, 1.89, 1.89]}, "by_charge": {"+2": {"nearest_atoms_Å": {"C": [2.1, 2.1, 2.11, 2.11]}, "guest_off_its_site_Å": 0.03, "largest_move_of_a_host_atom_Å": 0.24, "the_cell's_moment_μB": 1, "moment_on_the_guest_μB": 0.21, "highest_filled_orbital": {"eV": -0.11, "percent_on_the_guest": 16}, "lowest_empty_orbital": {"eV": 1.07, "percent_on_the_guest": 18}}, "+1": {"nearest_atoms_Å": {"C": [2.1, 2.1, 2.12, 2.14]}, "guest_off_its_site_Å": 0.02, "largest_move_of_a_host_atom_Å": 0.24, "the_cell's_moment_μB": 2, "moment_on_the_guest_μB": 0.42, "highest_filled_orbital": {"eV": 0.15, "percent_on_the_guest": 15}, "lowest_empty_orbital": {"eV": 1.29, "percent_on_the_guest": 19}}, "0": {"nearest_atoms_Å": {"C": [2.13, 2.13, 2.13, 2.14]}, "guest_off_its_site_Å": 0.01, "largest_move_of_a_host_atom_Å": 0.25, "the_cell's_moment_μB": 3, "moment_on_the_guest_μB": 0.66, "highest_filled_orbital": {"eV": 0.38, "percent_on_the_guest": 16}, "lowest_empty_orbital": {"eV": 2.04, "percent_on_the_guest": 19}}, "-1": {"nearest_atoms_Å": {"C": [2.13, 2.13, 2.14, 2.16]}, "guest_off_its_site_Å": 0.06, "largest_move_of_a_host_atom_Å": 0.29, "the_cell's_moment_μB": 2, "moment_on_the_guest_μB": 0.48, "highest_filled_orbital": {"eV": 1.08, "percent_on_the_guest": 19}, "lowest_empty_orbital": {"eV": 2.27, "percent_on_the_guest": 21}}, "-2": {"nearest_atoms_Å": {"C": [2.14, 2.14, 2.15, 2.17]}, "guest_off_its_site_Å": 0.02, "largest_move_of_a_host_atom_Å": 0.28, "the_cell's_moment_μB": 1, "moment_on_the_guest_μB": 0.26, "highest_filled_orbital": {"eV": 1.32, "percent_on_the_guest": 20}, "lowest_empty_orbital": {"eV": 2.52, "percent_on_the_guest": 23}}, "-3": {"nearest_atoms_Å": {"C": [2.16, 2.16, 2.16, 2.18]}, "guest_off_its_site_Å": 0.02, "largest_move_of_a_host_atom_Å": 0.28, "the_cell's_moment_μB": 0, "highest_filled_orbital": {"eV": 1.58, "percent_on_the_guest": 22}, "lowest_empty_orbital": {"eV": 3.79, "percent_on_the_guest": 0}}}}}, "structure": {"host": {"relaxed_in": "r²SCAN", "relaxed_by": "our DFT code", "cell": {"a": 3.078, "c": 10.077}, "sites": [["Si", "2a", 0, 0, 0], ["Si", "2b", "1/3", "2/3", 0.2501], ["C", "2a", 0, 0, 0.1874], ["C", "2b", "1/3", "2/3", 0.4381]], "starting_structure": "a calculated one from the Alexandria database"}, "defect_in_r²SCAN": {"supercell_vectors_Å": [[0.0, 0.0, 10.077], [9.233, 5.331, 0.0], [0.0, 10.662, 0.0]], "the_16_nearest_atoms_from_the_guest_by_charge_Å": {"+2": [["C", 1.7, 0.98, -0.73], ["C", -0.02, -1.99, -0.68], ["C", -1.73, 0.98, -0.69], ["C", -0.05, -0.03, 2.11], ["Si", 1.56, 0.9, 2.54], ["Si", 1.54, 2.71, 0.01], ["Si", 3.12, -0.02, 0.02], ["Si", -1.56, 2.71, 0.03], ["Si", -0.01, -1.79, -2.57], ["Si", -1.55, 0.89, -2.57], ["Si", 1.57, -2.71, 0.04], ["Si", -3.14, -0.03, 0.03], ["Si", 1.55, 0.89, -2.58], ["Si", -1.59, -2.71, 0.04], ["Si", -1.61, 0.9, 2.56], ["Si", -0.03, -1.85, 2.57]], "+1": [["C", -1.72, 0.97, -0.71], ["C", -0.02, -1.98, -0.7], ["C", 1.73, 1.01, -0.69], ["C", 0.02, 0.0, 2.14], ["Si", -1.53, 2.7, 0.03], ["Si", 1.57, -2.69, 0.03], ["Si", -3.12, -0.02, 0.02], ["Si", 0.01, -1.79, -2.56], ["Si", 1.57, 0.9, -2.55], ["Si", -1.54, 0.9, -2.57], ["Si", -1.57, -2.71, 0.03], ["Si", 3.13, 0.0, 0.03], ["Si", 1.57, 2.71, 0.03], ["Si", -1.56, 0.9, 2.57], ["Si", 0.01, -1.81, 2.57], ["Si", 1.58, 0.91, 2.57]], "0": [["C", 0.01, -2.01, -0.7], ["C", -1.74, 1.01, -0.71], ["C", 1.74, 1.0, -0.7], ["C", 0.0, 0.0, 2.14], ["Si", -3.11, 0.0, 0.01], ["Si", -1.55, -2.7, 0.01], ["Si", -1.55, 0.9, -2.54], ["Si", 0.01, -1.8, -2.54], ["Si", -1.55, 2.7, 0.01], ["Si", 1.56, -2.7, 0.01], ["Si", 1.56, 2.7, 0.01], ["Si", 1.56, 0.9, -2.54], ["Si", 3.12, 0.0, 0.01], ["Si", -1.56, 0.9, 2.56], ["Si", 0.0, -1.8, 2.56], ["Si", 1.57, 0.9, 2.56]], "-1": [["C", -0.01, -2.0, -0.75], ["C", -1.74, 0.99, -0.75], ["C", 0.05, 0.03, 2.14], ["C", 1.76, 1.02, -0.68], ["Si", 1.54, -2.67, -0.01], ["Si", -1.54, 2.67, -0.01], ["Si", 0.03, -1.76, 2.54], ["Si", -1.51, 0.91, 2.54], ["Si", -3.09, 0.01, -0.02], ["Si", -1.54, -2.69, -0.02], ["Si", 1.56, 0.9, -2.52], ["Si", 0.0, -1.8, -2.55], ["Si", -1.55, 0.9, -2.55], ["Si", 3.12, 0.02, 0.01], ["Si", 1.58, 2.69, 0.01], ["Si", 1.58, 0.91, 2.56]], "-2": [["C", -0.05, -2.02, -0.71], ["C", -1.77, 0.97, -0.73], ["C", 1.75, 1.02, -0.71], ["C", -0.01, -0.01, 2.17], ["Si", 1.55, 0.9, -2.5], ["Si", 3.07, 0.02, 0.0], ["Si", 1.5, -2.68, 0.0], ["Si", -1.57, 2.65, 0.0], ["Si", 1.55, 2.66, 0.0], ["Si", -0.02, -1.8, -2.51], ["Si", -1.57, 0.89, -2.52], ["Si", 1.52, 0.87, 2.56], ["Si", -3.11, 0.0, 0.0], ["Si", -1.54, 0.86, 2.56], ["Si", -0.02, -1.77, 2.56], ["Si", -1.56, -2.7, 0.01]], "-3": [["C", -1.77, 1.02, -0.71], ["C", 0.0, -2.04, -0.71], ["C", 1.78, 1.02, -0.71], ["C", 0.0, 0.0, 2.18], ["Si", -1.55, 0.89, -2.48], ["Si", 1.56, 0.9, -2.48], ["Si", 0.0, -1.8, -2.48], ["Si", 1.56, 2.65, 0.0], ["Si", -1.56, 2.65, 0.0], ["Si", -3.07, 0.02, 0.0], ["Si", -1.52, -2.67, 0.0], ["Si", 3.08, 0.02, 0.0], ["Si", 1.51, -2.68, 0.0], ["Si", -1.52, 0.88, 2.56], ["Si", 0.0, -1.76, 2.56], ["Si", 1.52, 0.88, 2.56]]}}}, "notes": {"on all the methods": ["Charges from +3 to −3 were calculated, in a supercell of 96 atoms whose images lie 10.1 Å apart. There, at one mean-value k-point, away from Γ, VASP relaxed 90 defect structures with PBEsol, and then, with r²SCAN, the best at each charge that the defect held. A relaxation stops, often at its first step in the second functional, once it is predicted to gain under 4 meV more in the first or 8 meV in the second (16 after its first step), and that gain is counted. One that runs out of steps may have up to 50 meV left. The size correction (after Kumagai and Oba) uses a static permittivity of 9.8 to 10.4 by axis. Of the structures in PBEsol, 36 began from random distortions on the reported site, at charges of +3, +2, +1, 0, −1, −2 and −3. Where PBEsol left other forms near the best there, the lowest few were relaxed in r²SCAN too. That stage found no clearly lower state that is counted. Each of two sites of Si had its own search through the charges. The numbers here are for the site Si2, on which the defect costs least in r²SCAN, to within 0.05 eV, at a charge of 0.", "The levels on the other site are only for information, and are from r²SCAN's energies in the first supercell, counted from HSE06's valence-band top. On Si1 it costs 0.16 eV more in mid-gap, and has (+2/+1) at 0.29 eV; (+1/0) at 0.75 eV; (0/−1) at 1.74 eV; (−1/−2) at 2.34 eV; (−2/−3) at 2.84 eV.", "Only the nearest neighbours are listed, so longer bonds may be left out.", "An element's sites are numbered in the order in which the structure lists them.", "Every value leaves out spin–orbit coupling, which in r²SCAN hardly changes the host's gap. It is strong in the 5d shell of Au, so any level or spin that involves that shell is less sure.", "The host was relaxed with its symmetry kept. On a coarser k-mesh that both codes took, VASP's gap with the supercell's PAW files differs from our DFT code's in HSE06 by +0.004 eV (+0.1%), and in DD-RSH-CAM by +0.027 eV (+0.8%).", "DD-RSH-CAM's share of exact exchange comes from the electronic permittivity in r²SCAN, and wasn't made self-consistent. Fitted to the screening in the random-phase approximation on r²SCAN's bands, its inverse range is 1.45 Å⁻¹.", "The search can still miss a lower structure. In 91 settled defects of a random sample, twelve further random starting structures at each charge that they held lowered the least energy at some Fermi level by over 0.1 eV in 11, in r²SCAN's first supercell. The median of those falls was 0.4 eV (17% of the gap), and the largest 1.9 eV. Counting unstable charges too, 27 of 424 states fell by over 0.1 eV. This record's values include no such further random structures.", "To scale any error here, 0.1 eV is 3.2% of this crystal's gap in HSE06. The tests and other runs of ours that the methods' notes cite mostly used earlier builds of the programs."], "on r²SCAN": ["Aligned by the mean electrostatic potential, HSE06's valence-band top lies 0.48 eV below r²SCAN's, and its conduction-band bottom 0.05 eV above r²SCAN's, whose gap is 2.61 eV with the supercell's settings. Unless it is said below, a deep level stays put while those edges move, so its depth changes by that edge's shift.", "With r²SCAN, VASP also relaxed the states that are stable or nearly so in a larger supercell, of 184 atoms whose images lie 13.0 Å apart, and corrected them likewise. That changed their energies by −0.23 eV at +3, −0.09 eV at +2, −0.02 eV at +1, −0.04 eV at 0, −0.06 eV at −1, 0.00 eV at −2 and −0.11 eV at −3. The results include those changes, while the structures and the relaxation that follows a capture are the first cell's. Any other charge takes the change of the nearest one that was repeated. Counting from the valence-band top, the first cell alone gave (+2/+1) at 0.25 eV; (+1/0) at 0.77 eV; (0/−1) at 1.78 eV; (−1/−2) at 2.29 eV; (−2/−3) at 2.92 eV. A still larger cell might move (−2/−3) by up to as much again, either way.", "At a charge of −1, with two unpaired electrons and 47% of the atoms' spin on one Au and one C, it has 4 C at 2.14 Å, where Si had 4 C at 1.89 Å. At a charge of −2, with one unpaired electron and 73% of the atoms' spin on one Au and two C, it has 4 C at 2.14 to 2.17 Å, where Si had 4 C at 1.89 Å. At a charge of 0, with three unpaired electrons and 41% of the atoms' spin on one Au and one C, it has 4 C at 2.13 Å, where Si had 4 C at 1.89 Å. At a charge of +1, with two unpaired electrons and 63% of the atoms' spin on one Au and two C, it has 4 C at 2.10 to 2.14 Å, where Si had 4 C at 1.89 Å. At a charge of −3, it has 4 C at 2.17 Å, where Si had 4 C at 1.89 Å.", "At a charge of −1 the defect can capture a hole from the valence-band top, which frees 1.75 eV. The atoms then move, by 0.7 amu^½ Å in mass-weighted distance, and give 0.23 eV to phonons, so the emission peaks at 1.52 eV. Of that relaxation, 0.10 eV is the correction for the cell's size, mostly for the ions' polarisation beyond it. The motion and its forces are only those within the cell. By the forces that set off that motion, the phonons' mean energy is 82 meV, and so the Huang–Rhys factor is 2.8. That makes the band 0.32 eV wide at half its height in the cold, and 0.34 eV at 300 K. The two states' parabolas cross 2.5 eV up, which is the classical barrier to capture without light. Any error in HSE06's gap passes into these energies. Stiff modes rule the phonons' mean energy, so the Huang–Rhys factor is a lower bound. This isn't the light of a transition within Au's own d or f shells, which wasn't calculated. In our tests of an earlier version of this method in GaN, emission peaks were 0.15 to 0.9 eV too low, or 4 to 26% of its gap.", "Where Au has a partly filled d or f shell, its levels are less sure, since r²SCAN misplaces such a shell.", "These numbers aren't settled, and are only for information. With the Fermi level at the valence-band top, the formation energy came out at 5.02 eV at a charge of +3.", "The size correction reaches 1.7 eV in the first supercell, so the energy at a charge of −3 is less sure. The level (+2/+1) lies inside r²SCAN's own valence band, and would leave the gap if it moved with that edge to HSE06's. Its structure at a charge of +2 isn't described here, and may differ by bonds that are broken or made. HSE06 often makes so wide a gap too narrow, by a few tenths of an eV or, in the widest, by over 2 eV, so levels may lie further from one edge or both than is given, and one just inside the true gap may be missed. The edges' error also passes into the formation energies of charged states, and of those with a shallow or localised carrier.", "The chemical potentials rest on energies at 0 K in r²SCAN, by our DFT code, of the elements, the host and any competing phases, each relaxed within its symmetry and searched for lower magnetic states in small cells. Those phases were picked from lists of known and predicted crystals by earlier calculations and learned potentials' estimates, so one may have been missed. Unmeasured cells that seem to be only the host with a little of the guest weren't counted."], "on HSE06": ["Our DFT code then relaxed the perfect cell and eight of the defect's structures in HSE06, on the same lattice. The perfect cell's atoms hardly moved. The valence-band top and the gap of 3.14 eV are HSE06's by our DFT code for the crystal's own cell, whose atoms were relaxed likewise, but on a k-mesh and with its symmetry kept. That hardly changed the gap.", "At each structure's end our DFT code searched for a lower electronic state, with the net spin free. The atoms were held in that search, so it can miss a state that is lower only once they have moved. For the states that count it found none more than 0.03 eV lower.", "At a charge of +1 the defect was also relaxed from this hybrid's state at a charge of 0, with a further hole put on another C nearby, which gave no clearly lower state with that hole trapped.", "With r²SCAN, VASP also relaxed the states that are stable or nearly so in a larger supercell, of 184 atoms whose images lie 13.0 Å apart, and corrected them likewise. That changed their energies by −0.23 eV at +3, −0.09 eV at +2, −0.02 eV at +1, −0.04 eV at 0, −0.06 eV at −1, 0.00 eV at −2 and −0.11 eV at −3. HSE06 wasn't run in that cell, and its energies at those charges are given the same changes. A still larger cell might move a level by up to as much again, either way. Any other charge takes the change of the nearest one that was repeated.", "As the Fermi level rises through the gap, the defect's charge goes from +2 to +1, then 0, then −1, then −2, then −3. (+2/+1) lies 0.03 eV above the valence-band top and 3.10 eV below the conduction-band bottom. (+1/0) lies 0.50 eV above the valence-band top and 2.64 eV below the conduction-band bottom. (0/−1) lies 1.53 eV above the valence-band top and 1.61 eV below the conduction-band bottom. (−1/−2) lies 2.17 eV above the valence-band top and 0.97 eV below the conduction-band bottom. (−2/−3) lies 2.62 eV above the valence-band top and 0.52 eV below the conduction-band bottom.", "Counting from the valence-band top, the study from r²SCAN's energies, in the same gap, has (+2/+1) at 0.32 eV; (+1/0) at 0.76 eV; (0/−1) at 1.75 eV; (−1/−2) at 2.35 eV; (−2/−3) at 2.82 eV.", "At a charge of −1, with two unpaired electrons and 61% of the atoms' spin on one Au and three C, it has 4 C at 2.11 to 2.14 Å, where Si had 4 C at 1.89 Å. At a charge of 0, with three unpaired electrons and 63% of the atoms' spin on one Au and four C, it has 4 C at 2.12 Å, where Si had 4 C at 1.89 Å. At a charge of −2, with one unpaired electron and 61% of the atoms' spin on one Au and two C, it has 4 C at 2.13 to 2.16 Å, where Si had 4 C at 1.89 Å. At a charge of +1, with two unpaired electrons and 52% of the atoms' spin on one Au and two C, it has 4 C at 2.09 to 2.13 Å, where Si had 4 C at 1.89 Å. At a charge of −3, it has 4 C at 2.16 Å, where Si had 4 C at 1.89 Å.", "The defect's own relaxation in HSE06 gained 0.01 eV at +3, 0.01 eV at +2, 0.01 eV at +1, 0.01 eV at 0, 0.03 eV at −1, 0.01 eV at −2 and 0.00 eV at −3.", "At a charge of 0 the defect can capture an electron from the conduction-band bottom, which frees 1.61 eV. The atoms then move, by 1.0 amu^½ Å in mass-weighted distance, and give 0.23 eV to phonons, so the emission peaks at 1.38 eV. Of that relaxation, 0.09 eV is the correction for the cell's size, mostly for the ions' polarisation beyond it. The motion and its forces are only those within the cell. By the forces that set off that motion, the phonons' mean energy is 85 meV, and so the Huang–Rhys factor is 2.7. That makes the band 0.33 eV wide at half its height in the cold, and 0.34 eV at 300 K. The two states' parabolas cross 2.1 eV up, which is the classical barrier to capture without light. Any error in HSE06's gap passes into these energies. Stiff modes rule the phonons' mean energy, so the Huang–Rhys factor is a lower bound. This isn't the light of a transition within Au's own d or f shells, which wasn't calculated. This hybrid's light, as it's calculated here, wasn't checked against measurement.", "Where Au has a partly filled d or f shell, its levels are less sure, since its starting structures and spins come from semilocal functionals, and a hybrid too can misplace such a shell. That near the valence-band top, and at so high a charge, (+2/+1) may not lie in the gap at all, given the error of the correction for the cell's size.", "HSE06 often makes so wide a gap too narrow, by a few tenths of an eV or, in the widest, by over 2 eV, so levels may lie further from one edge or both than is given, and one just inside the true gap may be missed.", "The search can miss holes that are trapped on separate anions, and the hybrid was given a further start for them only where its notes say so, on one choice of atoms. So a state with several holes may lie lower than any here, by some tenths of an eV or more, which would move or add levels on the valence band's side.", "A further hole began with its spin parallel to the others. "], "on DD-RSH-CAM": ["Our DFT code then relaxed the perfect cell and eight of the defect's structures in DD-RSH-CAM, on the same lattice. The perfect cell's atoms hardly moved. The valence-band top and the gap of 3.34 eV are DD-RSH-CAM's by our DFT code for the crystal's own cell, whose atoms were relaxed likewise, but on a k-mesh and with its symmetry kept. That hardly changed the gap. DD-RSH-CAM's share of exact exchange falls from 100% at short range to 15% at long range, which is the inverse of the crystal's electronic permittivity, and is half way between at 0.3 Å.", "At each structure's end our DFT code searched for a lower electronic state, with the net spin free. The atoms were held in that search, so it can miss a state that is lower only once they have moved. For the states that count it found none more than 0.03 eV lower.", "At a charge of +1 the defect was also relaxed from this hybrid's state at a charge of 0, with a further hole put on another C nearby, which gave no clearly lower state with that hole trapped.", "With r²SCAN, VASP also relaxed the states that are stable or nearly so in a larger supercell, of 184 atoms whose images lie 13.0 Å apart, and corrected them likewise. That changed their energies by −0.23 eV at +3, −0.09 eV at +2, −0.02 eV at +1, −0.04 eV at 0, −0.06 eV at −1, 0.00 eV at −2 and −0.11 eV at −3. DD-RSH-CAM wasn't run in that cell, and its energies at those charges are given the same changes. A still larger cell might move a level by up to as much again, either way. Any other charge takes the change of the nearest one that was repeated.", "As the Fermi level rises through the gap, the defect's charge goes from +2 to +1, then 0, then −1, then −2, then −3. (+2/+1) lies 0.18 eV above the valence-band top and 3.15 eV below the conduction-band bottom. (+1/0) lies 0.64 eV above the valence-band top and 2.70 eV below the conduction-band bottom. (0/−1) lies 1.71 eV above the valence-band top and 1.63 eV below the conduction-band bottom. (−1/−2) lies 2.34 eV above the valence-band top and 1.00 eV below the conduction-band bottom. (−2/−3) lies 2.77 eV above the valence-band top and 0.57 eV below the conduction-band bottom.", "Counting from the valence-band top, the study from r²SCAN's energies, in HSE06's gap of 3.1 eV, has (+2/+1) at 0.32 eV; (+1/0) at 0.76 eV; (0/−1) at 1.75 eV; (−1/−2) at 2.35 eV; (−2/−3) at 2.82 eV. That puts (+2/+1) 2.82 eV, (+1/0) 2.38 eV, (0/−1) 1.39 eV, (−1/−2) 0.79 eV and (−2/−3) 0.32 eV below HSE06's conduction-band bottom.", "At a charge of −1, with two unpaired electrons and 62% of the atoms' spin on one Au and three C, it has 4 C at 2.13 to 2.16 Å, where Si had 4 C at 1.89 Å. At a charge of 0, with three unpaired electrons and 63% of the atoms' spin on one Au and four C, it has 4 C at 2.13 Å, where Si had 4 C at 1.89 Å. At a charge of −2, with one unpaired electron and 62% of the atoms' spin on one Au and two C, it has 4 C at 2.14 to 2.17 Å, where Si had 4 C at 1.89 Å. At a charge of +1, with two unpaired electrons and 52% of the atoms' spin on one Au and two C, it has 4 C at 2.10 to 2.14 Å, where Si had 4 C at 1.89 Å. At a charge of −3, it has 4 C at 2.17 Å, where Si had 4 C at 1.89 Å.", "The defect's own relaxation in DD-RSH-CAM gained 0.01 eV at +3, 0.01 eV at +2, 0.01 eV at +1, 0.00 eV at 0, 0.04 eV at −1, 0.00 eV at −2 and 0.00 eV at −3.", "At a charge of −1 the defect can capture a hole from the valence-band top, which frees 1.71 eV. The atoms then move, by 1.0 amu^½ Å in mass-weighted distance, and give 0.25 eV to phonons, so the emission peaks at 1.46 eV. Of that relaxation, 0.09 eV is the correction for the cell's size, mostly for the ions' polarisation beyond it. The motion and its forces are only those within the cell. By the forces that set off that motion, the phonons' mean energy is 85 meV, and so the Huang–Rhys factor is 3.0. That makes the band 0.34 eV wide at half its height in the cold, and 0.36 eV at 300 K. The two states' parabolas cross 2.1 eV up, which is the classical barrier to capture without light. Any error in DD-RSH-CAM's gap passes into these energies. Stiff modes rule the phonons' mean energy, so the Huang–Rhys factor is a lower bound. This isn't the light of a transition within Au's own d or f shells, which wasn't calculated. This hybrid's light, as it's calculated here, wasn't checked against measurement.", "Where Au has a partly filled d or f shell, its levels are less sure, since its starting structures and spins come from semilocal functionals, and a hybrid too can misplace such a shell. That near the valence-band top, and at so high a charge, (+2/+1) may not lie in the gap at all, given the error of the correction for the cell's size.", "The search can miss holes that are trapped on separate anions, and the hybrid was given a further start for them only where its notes say so, on one choice of atoms. So a state with several holes may lie lower than any here, by some tenths of an eV or more, which would move or add levels on the valence band's side.", "A further hole began with its spin parallel to the others. "]}, "run_times": ["HSE06 single point, with a search for lower states, in our DFT code, 2 runs (96 atoms): 147 to 801 s each on 8 vCPUs (AMD EPYC, Intel Xeon).", "HSE06 relaxation, with a search for lower states, in our DFT code, 2 runs (96 atoms): 65 to 3,855 s each on 8 vCPUs (AMD EPYC, Intel Xeon).", "HSE06 band edges of the host in our DFT code, 2 runs (8 atoms): 6 to 9 s each on 16 vCPUs (AMD EPYC).", "HSE06 relaxation of the host's own cell in our DFT code (8 atoms): 11 s on 8 vCPUs (AMD EPYC).", "HSE06 relaxation, with a search for lower states, in our DFT code, 7 runs (96 atoms): 18 to 43 s each on one H200.", "DD-RSH-CAM single point, with a search for lower states, in our DFT code, 2 runs (96 atoms): 237 to 319 s each on 8 vCPUs (AMD EPYC, Intel Xeon).", "DD-RSH-CAM relaxation, with a search for lower states, in our DFT code, 2 runs (96 atoms): 75 to 4,813 s each on 8 vCPUs (AMD EPYC, Intel Xeon).", "DD-RSH-CAM band edges of the host in our DFT code, 2 runs (8 atoms): 7 to 9 s each on 16 vCPUs (AMD EPYC).", "DD-RSH-CAM relaxation of the host's own cell in our DFT code (8 atoms): 19 s on 8 vCPUs (AMD EPYC).", "DD-RSH-CAM relaxation, with a search for lower states, in our DFT code, 7 runs (96 atoms): 26 to 62 s each on one H200.", "HSE06 single point of a reference in our DFT code, 2 runs (1 to 2 atoms): 7 to 13 s each on 8 vCPUs (AMD EPYC).", "r²SCAN single point, with a search for lower states, in our DFT code, 7 runs (96 atoms): 67 to 204 s each on 8 vCPUs (AMD EPYC, Intel Xeon).", "r²SCAN single point of a reference in our DFT code, 2 runs (1 to 2 atoms): 2 to 3 s each on 8 vCPUs (AMD EPYC).", "G₀W₀ of the host in our DFT code (8 atoms): 13 s on 16 vCPUs (Intel Xeon).", "G₀W₀ of a doped supercell in our DFT code (96 atoms): 52 s on 16 vCPUs (Intel Xeon)."]}